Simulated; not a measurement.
{"formula": "AgCuZrSe3", "space_group": "P2_1/m", "property": "elastic stiffness", "method": {"name": "r²SCAN, from the stresses under strains of about 1% with the atoms relaxed, at 0 K", "program": "dft", "known_error": "In our tests of r²SCAN on semiconductors and insulators without moments, the bulk modulus was typically 6% from the measured one (167 crystals), and the shear modulus 4%, mostly too high (57). The strained cells have tetrahedra with Blöchl's correction."}, "notes": ["The constants are the independent ones, in Voigt's notation, with x along a and y in the plane of a and b.", "The first three moduli are a polycrystal's, as Hill's means of Reuss's and Voigt's bounds, and they give the sound speeds and the Debye temperature. The hydrostatic bulk modulus is a single crystal's, in the limit of zero pressure. The minimum conductivity is Cahill's estimate of what vibrations alone would carry in the same solid fully disordered, at high temperature, and isn't the crystal's.", "An elastically stable crystal can still have unstable vibrations.", "The remaining notes are on the crystal's structure and ground state.", "r²SCAN puts Cu's and Ag's filled d levels too high, so such a compound's gap is typically 0.6 to 1.1 eV too narrow, and can close."], "caution": "Some of these results are doubtful; see the notes after them.", "structure": {"cell": {"a": 7.7, "b": 3.835, "c": 9.183, "beta": 104.47}, "sites": [["Ag", "2e", 0.1505, 0.25, 0.1634], ["Cu", "2e", 0.4191, 0.25, 0.9057], ["Zr", "2e", 0.8058, 0.25, 0.3268], ["Se", "2e", 0.4192, 0.25, 0.647], ["Se", "2e", 0.751, 0.25, 0.0264], ["Se", "2e", 0.9247, 0.25, 0.6427]], "relaxed_in": "r²SCAN", "starting_structure": "a calculated one from the Open Quantum Materials Database"}, "values": {"bulk_modulus_GPa": 42.0, "shear_modulus_GPa": 11.7, "young_modulus_GPa": 32.2, "poisson_ratio": 0.37, "elastically_stable": true, "elastic_constants_GPa": {"C11": 34.2, "C12": 26.7, "C13": 41.4, "C22": 117, "C23": 44.8, "C33": 95.6, "C44": 11.6, "C55": 27.0, "C66": 6.7, "C15": -2.5, "C25": -6.3, "C35": 5.1, "C46": 7.2}, "density_g_per_cm3": 6.32, "hydrostatic_bulk_modulus_GPa": 31.5, "bulk_modulus_bounds_GPa": [31.5, 52.5], "shear_modulus_bounds_GPa": [5.5, 18.0], "universal_anisotropy_index": 12, "bulk_over_shear_modulus": 3.58, "young_moduli_along_x_y_z_GPa": [15.1, 91.0, 41.0], "linear_compressibilities_along_x_y_z_per_TPa": [34.9, 3.36, -6.49], "longitudinal_sound_speed_km_per_s": 3.02, "transverse_sound_speed_km_per_s": 1.36, "mean_sound_speed_km_per_s": 1.54, "debye_temperature_K": 164, "minimum_lattice_thermal_conductivity_W_per_m_K": 0.41}, "ground_state": {"method": "r²SCAN", "program": "dft", "energy_above_hull_meV_per_atom": 24, "magnetic_order": "none"}, "notes_on_the_results": {"notes": ["The crystal is so anisotropic that its polycrystal's moduli are only a rough guide."]}, "run_times": {"this_property": ["r²SCAN relaxation in a fixed cell for the elastic constants, 9 runs (12 atoms, 1,071 k-points): from 59 s (5 steps) to 2.4 min (8 steps) on 16 vCPUs (AMD EPYC), summing to 12 min.", "r²SCAN single point for the elastic constants (12 atoms, 1,071 k-points): 35 s on 16 vCPUs (AMD EPYC).", "Together these used 3.3 vCPU-hours."]}}